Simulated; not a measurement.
{"formula": "Ca2La3Mg3", "space_group": "Immm", "property": "a calculation that gave no result", "of": {"calculation": "a calculation of field gradients", "settings": {"element": "La", "spin_orbit": false}}, "method": {"name": "a calculation of field gradients, for the crystal as relaxed in r²SCAN", "program": "dft"}, "notes": ["The remaining notes are on the crystal's structure and ground state.", "r²SCAN can give a metal moments that are too large, or that the real one lacks, and can choose the wrong order."], "caution": "The crystal's structure or ground state is in some doubt; see the notes after the results.", "structure": {"cell": {"a": 3.969, "b": 5.799, "c": 23.758}, "sites": [["Ca", "4i", 0, 0, 0.2335], ["La", "2a", 0, 0, 0], ["La", "4j", 0.5, 0, 0.3819], ["Mg", "2c", 0.5, 0.5, 0], ["Mg", "4j", 0.5, 0, 0.1176]], "relaxed_in": "r²SCAN", "starting_structure": "a calculated one from the Alexandria database"}, "ground_state": {"method": "r²SCAN", "program": "dft", "energy_above_hull_meV_per_atom": 48, "magnetic_order": "ferrimagnetic", "kind_of_order_is_decided_in_this_method": false}, "notes_on_the_results": {"notes": ["The electrons settled in another state when they were calculated again.", "The remaining notes are on the crystal's structure and ground state.", "The magnetic order is undecided, since the lowest states are too close to rank with confidence."]}, "run_times": {"this_calculation": ["r²SCAN single point with electric field gradients, 3 runs (8 atoms, spin-polarised): from 3.8 min (1,728 k-points) to 9.3 min (768 k-points) on 16 vCPUs (AMD EPYC), summing to 22 min."]}}